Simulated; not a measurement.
{"material": "amorphous SiO₂/largely crystalline HfO₂ with an oxide layer of 75% W and 25% Pb", "family": "dipole layers between amorphous silica and largely crystalline hafnia", "design": {"dopant": "Pb", "codopant": "W", "share": 75}, "added_cations_1e14_per_cm2": {"Pb": 1.81, "W": 5.44}, "method": "Learned potentials made this structure. NEP89 quenched the two films, and PET-MAD relaxed them, and then, with every mass set to 25 u, melted the middle of the stack at 5000 K, held it at 3200 K for 4.5 ps, cooled it to 1400 K in 9 ps and then to 100 K, and relaxed it. r²SCAN at 500 eV (PAW, Γ point, dipole correction) then relaxed it for up to 12 steps, towards 0.12 eV/Å. Atoms tagged 0 stayed where the potentials put them, and those tagged 2 moved as one body. The undoped stacks' and crystalline oxides' values were calculated beforehand in the DFT code, with the same PAW files. A threshold shift is the vacuum step of a blank, which is the same stack with a layer of HfO₂, less this stack's.", "check_against_measurements": "This method missed its check: for six elements, differences between mean shifts were 0.32 V off, where 0.25 was allowed and predicting no change gives 0.44. That supports a large change's direction, and not its size. The other quantities are unchecked. No measured shift was compared for Pb. No measured shift was compared for W.", "limits": "There is no silicon channel, gate metal or fixed charge, and the layer was put at the interface by hand. The potentials have no explicit long-range electrostatics. PET-MAD's energies favour large dipoles more than r²SCAN's do, so it probably exaggerates differences between layers. The slab's free faces can set its gap. The melt's height is fixed by an assumed volume for each oxide, which the added thickness mostly repeats.", "note": "This is one small glass. Its step scatters from glass to glass by 0.6 to 1.2 V, depending on the layer, so only the mean of many is a prediction. A state's shares are as the DFT code divides it among the atoms, and another division would give other shares.", "zero_of_the_shifts": "The blank only adds HfO₂ to HfO₂, which should shift nothing, yet its vacuum step lies 0.26 ± 0.05 V from that of the stack with no layer, for an unknown cause. So the zero of these shifts is unsure by about that much, and those from the blank were mostly more negative than the measured ones.", "threshold_shift_of_all_cells_V": {"mean": -0.523, "standard_error": 0.065, "cells": 128, "mean_from_the_stack_with_no_layer": -0.258}, "r2SCAN": {"vacuum_step_hafnia_less_silica_eV": -2.066, "slab_gap_eV": 2.218, "highest_filled_state_shares": {"O": 0.88, "Si": 0.05, "Hf": 0.0, "W": 0.0, "Pb": 0.07}, "lowest_empty_state_shares": {"O": 0.4, "Si": 0.01, "Hf": 0.05, "W": 0.54, "Pb": 0.01}, "threshold_shift_V": 0.448, "largest_force_left_eV_per_angstrom": 2.985, "dopants": {"Pb": {"effective_coordination_number": 3.66, "oxygen_bond_angstrom": 2.413, "share_of_its_oxygens_on_Si": 0.6, "share_of_its_oxygens_on_Hf": 0.1}, "W": {"effective_coordination_number": 4.51, "oxygen_bond_angstrom": 1.832, "share_of_its_oxygens_on_Si": 0.27, "share_of_its_oxygens_on_Hf": 0.42}}, "Si_O_Si_bridges": 43, "oxygens_on_one_Si": 10, "O_O_bonds": 0}, "structure_from_the_learned_potentials": {"cell_angstrom": [10.5, 10.5, 30.0], "elements": "O O O O Si O Si O O O O O Si O O Si Si Si O Si Si O O O Si O Si O O Si O O O Si O O O O O Si Si O O Si O O O O O Si Si O O O O O O Si Si O Si O O O Si Si O O Si O O Si O O Hf Hf O O O O O O O O O Hf Hf O Hf O Hf Hf Hf Hf O O Hf O Hf O O O O O O O O Hf Hf O Hf Hf Hf O O O Hf O O O O O O Hf O Hf O O O O O O Hf Hf O O O Hf O O O O Hf Hf W O O O O W W O O W W O O O O O O O Pb O Pb O O O W O O O", "tags": "1011000011011110101110010000111011011111000100010111010000001110010100101121121211222112121112222122121112122222112222212112111112122121111222121111111111111111111111111111", "positions_angstrom": [[2.763, 7.27, 10.326], [8.443, 6.073, 7.62], [7.791, 7.576, 14.128], [5.576, 0.115, 11.973], [9.724, 2.888, 8.102], [2.887, 0.908, 7.806], [4.263, 3.494, 6.774], [10.034, 6.24, 5.61], [1.089, 9.271, 9.722], [10.046, 6.955, 15.645], [4.219, 4.968, 6.107], [5.509, 6.14, 14.092], [3.563, 1.784, 9.003], [5.252, 6.188, 9.953], [7.802, 5.431, 9.984], [7.697, 0.242, 5.632], [0.652, 2.751, 12.916], [8.454, 5.959, 5.987], [7.257, 2.367, 11.331], [3.024, 3.448, 11.128], [6.062, 3.131, 12.152], [3.634, 6.554, 7.969], [2.22, 6.694, 5.805], [8.988, 0.299, 11.388], [1.938, 1.7, 6.72], [7.77, 4.581, 5.397], [6.352, 8.117, 5.891], [4.83, 7.526, 5.747], [9.931, 6.893, 9.865], [5.262, 10.337, 10.392], [9.817, 2.759, 12.015], [3.028, 2.708, 6.018], [8.921, 9.013, 8.923], [9.15, 5.739, 9.084], [8.655, 2.882, 6.914], [9.177, 2.062, 9.422], [3.44, 10.438, 13.521], [4.497, 3.008, 11.654], [3.797, 9.58, 10.359], [8.801, 1.834, 11.025], [7.491, 9.409, 8.274], [9.236, 10.458, 5.188], [0.541, 7.594, 7.705], [2.396, 8.799, 10.579], [6.641, 9.567, 5.159], [3.904, 3.24, 8.366], [10.012, 4.357, 8.736], [6.536, 9.668, 9.618], [6.643, 8.289, 7.474], [3.678, 6.164, 9.579], [6.546, 5.857, 10.871], [1.778, 9.029, 12.093], [7.672, 0.173, 7.266], [1.129, 1.21, 13.128], [0.144, 10.117, 7.473], [0.609, 8.67, 5.304], [5.844, 3.1, 6.603], [0.024, 8.908, 8.553], [0.727, 7.261, 6.105], [7.322, 1.73, 5.079], [6.312, 7.324, 13.42], [1.869, 3.603, 12.271], [3.068, 4.807, 10.241], [1.306, 0.767, 5.548], [0.179, 10.134, 5.842], [5.032, 10.211, 13.483], [0.671, 2.4, 7.521], [6.342, 4.699, 11.949], [3.73, 6.478, 6.371], [7.495, 7.1, 5.345], [4.953, 1.155, 9.508], [7.357, 3.101, 5.986], [10.309, 5.356, 21.225], [10.334, 1.803, 21.254], [7.496, 7.087, 24.493], [9.436, 5.317, 19.337], [7.736, 9.396, 15.883], [8.644, 1.837, 24.92], [5.534, 5.309, 21.232], [8.97, 3.588, 23.108], [8.012, 3.865, 19.619], [0.216, 9.24, 17.088], [3.393, 5.334, 24.918], [0.996, 3.584, 22.915], [0.957, 8.836, 24.873], [1.138, 0.086, 20.73], [9.199, 2.043, 19.546], [8.645, 8.835, 24.921], [6.202, 3.456, 20.668], [6.244, 3.589, 22.908], [6.276, 7.161, 20.784], [3.74, 1.854, 18.77], [1.302, 7.114, 20.811], [7.496, 3.587, 24.494], [3.399, 8.841, 24.917], [6.203, 8.838, 24.862], [4.835, 8.839, 23.387], [10.388, 8.801, 21.251], [10.087, 8.838, 23.398], [3.398, 1.838, 24.917], [8.082, 6.667, 20.005], [3.715, 3.587, 23.1], [1.705, 3.004, 17.177], [2.343, 5.408, 20.638], [2.343, 8.884, 20.411], [3.72, 7.088, 23.108], [2.013, 0.399, 18.478], [4.835, 1.839, 23.387], [7.499, 0.086, 24.494], [0.954, 1.839, 24.875], [10.087, 1.838, 23.4], [2.249, 3.586, 24.497], [6.197, 0.079, 20.796], [8.583, 7.917, 17.726], [8.968, 7.09, 23.102], [6.198, 5.338, 24.865], [2.249, 7.087, 24.498], [6.246, 7.086, 22.906], [0.998, 7.09, 22.914], [7.54, 8.983, 20.887], [3.718, 0.09, 23.1], [5.131, 1.825, 21.356], [2.328, 1.946, 20.438], [2.253, 0.087, 24.499], [1.856, 5.587, 16.005], [8.986, 8.643, 19.565], [5.57, 0.475, 14.839], [2.656, 7.818, 17.845], [10.004, 4.705, 17.182], [0.951, 5.342, 24.866], [4.685, 0.206, 19.381], [8.641, 5.34, 24.917], [4.832, 5.337, 23.389], [1.393, 3.696, 20.905], [6.203, 1.84, 24.861], [5.006, 8.829, 21.229], [0.099, 3.569, 19.401], [3.979, 8.756, 18.973], [0.088, 7.086, 19.21], [8.971, 0.087, 23.108], [0.997, 0.086, 22.918], [6.246, 0.086, 22.908], [1.391, 7.639, 16.39], [10.083, 5.34, 23.393], [1.556, 9.982, 13.684], [6.716, 1.542, 16.809], [4.913, 3.346, 19.196], [3.503, 2.97, 14.692], [4.118, 1.652, 16.884], [6.571, 10.302, 16.934], [0.836, 4.119, 16.155], [2.559, 2.16, 10.219], [7.36, 10.078, 18.568], [8.364, 7.504, 15.941], [5.004, 2.435, 15.329], [1.317, 0.649, 15.647], [5.464, 8.675, 13.654], [2.163, 8.67, 14.977], [5.622, 3.862, 16.177], [7.522, 1.593, 20.517], [7.322, 6.165, 16.333], [6.743, 7.194, 11.829], [9.179, 8.61, 11.609], [5.238, 7.308, 19.115], [4.944, 5.961, 16.173], [6.041, 2.734, 13.721], [10.409, 9.419, 13.891], [0.396, 3.425, 14.478], [0.655, 0.462, 17.249], [10.064, 0.021, 19.416], [9.78, 1.632, 17.501], [5.032, 9.381, 17.199]]}, "structure_after_r2SCAN": {"cell_angstrom": [10.5, 10.5, 30.0], "elements": "O O O O Si O Si O O O O O Si O O Si Si Si O Si Si O O O Si O Si O O Si O O O Si O O O O O Si Si O O Si O O O O O Si Si O O O O O O Si Si O Si O O O Si Si O O Si O O Si O O Hf Hf O O O O O O O O O Hf Hf O Hf O Hf Hf Hf Hf O O Hf O Hf O O O O O O O O Hf Hf O Hf Hf Hf O O O Hf O O O O O O Hf O Hf O O O O O O Hf Hf O O O Hf O O O O Hf Hf W O O O O W W O O W W O O O O O O O Pb O Pb O O O W O O O", "tags": "1011000011011110101110010000111011011111000100010111010000001110010100101121121211222112121112222122121112122222112222212112111112122121111222121111111111111111111111111111", "positions_angstrom": [[2.863, 7.232, 10.381], [8.443, 6.073, 7.62], [7.568, 7.53, 13.876], [5.472, -0.003, 11.837], [9.724, 2.888, 8.102], [2.887, 0.908, 7.806], [4.263, 3.494, 6.774], [10.034, 6.24, 5.61], [1.088, 9.185, 9.762], [10.166, 6.793, 14.989], [4.219, 4.968, 6.107], [5.306, 6.052, 14.017], [3.579, 1.776, 8.971], [5.107, 5.724, 9.932], [7.733, 5.356, 9.939], [7.697, 0.242, 5.632], [0.645, 2.668, 12.745], [8.454, 5.959, 5.987], [7.159, 2.225, 11.206], [2.842, 3.49, 10.885], [5.9, 3.022, 11.874], [3.634, 6.554, 7.969], [2.22, 6.694, 5.805], [8.918, 0.219, 11.304], [1.938, 1.7, 6.72], [7.77, 4.581, 5.397], [6.352, 8.117, 5.891], [4.83, 7.526, 5.747], [9.848, 6.844, 9.912], [5.273, 10.317, 10.236], [9.76, 2.652, 11.935], [3.028, 2.708, 6.018], [8.926, 8.984, 8.903], [9.108, 5.704, 9.085], [8.655, 2.882, 6.914], [9.152, 2.025, 9.376], [3.728, 10.953, 13.884], [4.42, 3.259, 11.205], [3.886, 9.524, 9.864], [8.743, 1.749, 10.943], [7.491, 9.409, 8.274], [9.236, 10.458, 5.188], [0.541, 7.594, 7.705], [2.542, 8.789, 10.396], [6.641, 9.567, 5.159], [3.904, 3.24, 8.366], [10.012, 4.357, 8.736], [6.606, 9.669, 9.615], [6.643, 8.289, 7.474], [3.573, 6.055, 9.514], [6.446, 5.655, 10.832], [2.445, 9.279, 11.985], [7.672, 0.173, 7.266], [1.312, 1.182, 12.83], [0.144, 10.117, 7.473], [0.609, 8.67, 5.304], [5.844, 3.1, 6.603], [0.024, 8.908, 8.553], [0.727, 7.261, 6.105], [7.322, 1.73, 5.079], [6.052, 7.23, 13.276], [1.793, 3.62, 12.117], [2.635, 4.799, 9.952], [1.306, 0.767, 5.548], [0.179, 10.134, 5.842], [5.136, 10.168, 13.405], [0.671, 2.4, 7.521], [6.45, 4.535, 12.01], [3.73, 6.478, 6.371], [7.495, 7.1, 5.345], [5.006, 1.208, 9.465], [7.357, 3.101, 5.986], [10.423, 5.075, 20.608], [10.401, 1.451, 20.632], [7.604, 6.761, 23.862], [9.565, 5.044, 18.661], [8.07, 9.167, 15.698], [8.752, 1.511, 24.29], [5.632, 4.976, 20.639], [9.078, 3.263, 22.477], [8.073, 3.588, 18.97], [0.301, 8.962, 16.533], [3.502, 5.008, 24.287], [1.104, 3.258, 22.284], [1.065, 8.511, 24.242], [1.189, -0.251, 20.134], [9.197, 1.772, 18.939], [8.753, 8.509, 24.29], [6.31, 3.144, 20.031], [6.353, 3.263, 22.277], [6.395, 6.807, 20.193], [3.849, 1.576, 18.452], [1.425, 6.798, 20.184], [7.604, 3.261, 23.863], [3.508, 8.515, 24.286], [6.312, 8.513, 24.231], [4.944, 8.513, 22.756], [10.49, 8.51, 20.65], [10.196, 8.512, 22.768], [3.507, 1.512, 24.286], [8.189, 6.334, 19.431], [3.823, 3.261, 22.469], [2.106, 2.866, 17.194], [2.459, 5.102, 19.983], [2.449, 8.574, 19.896], [3.828, 6.762, 22.477], [2.053, 0.105, 18.098], [4.943, 1.513, 22.756], [7.607, -0.24, 23.863], [1.063, 1.513, 24.244], [10.195, 1.512, 22.769], [2.357, 3.26, 23.866], [6.395, -0.3, 20.129], [8.754, 7.451, 17.249], [9.076, 6.764, 22.471], [6.307, 5.012, 24.234], [2.357, 6.761, 23.867], [6.354, 6.76, 22.275], [1.106, 6.764, 22.283], [7.686, 8.577, 20.586], [3.827, -0.236, 22.47], [5.176, 1.508, 20.645], [2.444, 1.69, 19.985], [2.362, -0.239, 23.868], [2.22, 5.447, 15.547], [8.984, 8.34, 19.09], [6.08, 0.22, 14.699], [2.742, 7.542, 17.376], [10.55, 4.555, 16.691], [1.06, 5.016, 24.235], [4.78, -0.144, 18.816], [8.75, 5.014, 24.286], [4.941, 5.011, 22.758], [1.464, 3.427, 20.277], [6.311, 1.514, 24.23], [5.119, 8.48, 20.596], [0.094, 3.263, 18.865], [4.124, 8.423, 18.474], [0.231, 6.775, 18.607], [9.08, -0.239, 22.477], [1.106, -0.24, 22.287], [6.355, -0.239, 22.277], [1.522, 7.368, 15.891], [10.191, 5.015, 22.762], [1.769, 10.017, 13.526], [7.012, 1.127, 17.148], [5.02, 3.104, 18.564], [2.915, 3.048, 14.814], [4.15, 1.149, 16.439], [6.68, 10.044, 16.444], [1.446, 3.812, 15.811], [2.491, 2.075, 10.136], [7.323, 9.456, 18.313], [8.476, 7.131, 15.506], [4.467, 2.1, 14.903], [1.461, 0.55, 15.341], [5.144, 8.56, 13.462], [2.364, 8.591, 14.666], [5.483, 3.251, 15.685], [7.623, 1.312, 20.062], [7.602, 5.636, 15.818], [6.442, 7.074, 11.682], [8.974, 8.509, 11.51], [5.327, 6.9, 18.543], [5.133, 5.546, 16.149], [5.422, 2.338, 13.293], [10.642, 9.405, 13.49], [0.469, 3.175, 14.323], [0.69, 0.161, 16.875], [10.104, -0.302, 18.79], [9.893, 1.415, 16.965], [5.248, 8.946, 16.724]]}, "run_times": ["melt and quench of 2 cells with the learned potential PET-MAD, 64 runs (172 atoms): 2,232 to 5,396 s each on 4 vCPUs (AMD EPYC, Intel Xeon).", "r²SCAN relaxation, 128 runs (172 atoms): 120 to 1,000 s each on 16 vCPUs (AMD EPYC, Intel Xeon).", "HSE06 single point, 4 runs (172 atoms): 479 to 562 s each on 16 vCPUs (AMD EPYC)."]}